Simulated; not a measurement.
{"formula": "CsFe2Cl6", "space_group": "C2", "property": "refractive index and optical absorption", "method": {"name": "r²SCAN+U+rVV10 by independent particles, moved to HSE06's gap, without excitons, local fields, phonons or spin–orbit coupling", "program": "dft", "known_error": "We have no test on magnets, and in our tests on 54 other crystals with direct gaps over 1.2 eV, it missed the refractive index measured below the gap by 3% on average."}, "notes": ["In a magnet one shift for all transitions is crude, and those within an ion's own shell, which colour many such crystals, are missing.", "The onsets share the error of HSE06's gap. In our tests on 44 magnetic insulators of 3d metals, HSE06 missed the measured gap, mostly an edge of absorption, by 0.7 eV on average, and was usually too wide.", "The remaining notes are on the crystal's structure and ground state.", "In our tests on five chlorides and bromides, the gap in r²SCAN with a U was up to 1.5 eV too narrow.", "r²SCAN+U+rVV10 can choose the wrong magnetic order, or give one to a crystal that really has none.", "With a U, an order of the d orbitals can distort a crystal far more than it really does."], "caution": "Some of these results are doubtful; see the notes after them.", "values": {"refractive_index_at_long_wavelengths": 1.73, "electronic_permittivity": 2.99, "refractive_index_at_589_nm": 1.8, "refractive_index_at_589_nm_by_polarisation": {"at 12° from a": 1.77, "at 21° from c": 1.8, "along b": 1.84}, "birefringence_at_long_wavelengths": 0.035, "birefringence_at_589_nm": 0.075, "abbe_number": null, "onset_of_direct_absorption_at_1_per_μm_eV": 2.6, "onset_above_band_gap_eV": 0.87, "onset_of_direct_absorption_at_10_per_μm_eV": 3.1, "direct_absorption_at_589_nm_per_μm": 0.14, "efficiency_of_an_ideal_solar_cell_0.5_μm_thick_by_direct_absorption_percent": 9.1}, "structure": {"cell": {"a": 12.925, "b": 14.975, "c": 6.102, "beta": 99.41}, "sites": [["Cs", "2a", 0, 0, 0], ["Cs", "2b", 0, 0.2713, 0.5], ["Fe", "4c", 0.1861, 0.7081, 0.9089], ["Fe", "4c", 0.1926, 0.5539, 0.3946], ["Cl", "4c", 0.1052, 0.4389, 0.2337], ["Cl", "4c", 0.1184, 0.8266, 0.7382], ["Cl", "4c", 0.1277, 0.5808, 0.7402], ["Cl", "4c", 0.1318, 0.0614, 0.5373], ["Cl", "4c", 0.1346, 0.6996, 0.2424], ["Cl", "4c", 0.1412, 0.2097, 0.0436]], "relaxed_in": "r²SCAN+U+rVV10 (U = 2.5 eV on Fe)", "starting_structure": "a calculated one from the Alexandria database"}, "ground_state": {"method": "r²SCAN+U+rVV10", "program": "dft", "energy_above_hull_meV_per_atom": 105, "magnetic_order": "antiferromagnetic"}, "notes_on_the_results": {"notes": ["Every transition is moved up by 0.50 eV, which makes the least direct gap 1.82 eV, as in HSE06. The band gap in HSE06 is 1.73 eV, and without phonons nothing is absorbed between the two.", "The transition across r²SCAN+U+rVV10's least direct gap is forbidden or nearly so: its Kane energy 2|p|²/m is under 0.01 eV. No transition at that point up to 3.0 eV higher has a mean Kane energy of 1 eV.", "Direct absorption that is under 1 per μm, but can still matter in a thick piece, begins at the least direct gap of 1.82 eV.", "Some polarisation reaches 1 per μm at 1.82 eV, but from 1.87 to 2.51 eV none does, and only at 2.74 eV do they all. The first polarisation lies nearly perpendicular to the bc plane and the last along a, 18° apart. In between, the strongest absorption falls back to 0.00 per μm, at 2.29 eV.", "Up to 9 eV, the mean ε₂, smoothed by 0.1 eV, has peaks of 1.3 at 3.8 eV, 1.4 at 5.5 eV and 1.3 at 7.2 eV.", "Light of 589 nm lies above the direct gap, so the index there is the real part of a complex one, which we haven't tested and which can change fast with the wavelength. The mean index rises by 0.1421 from 656 to 486 nm, for an Abbe number of 5.7, which doesn't count, since the crystal absorbs at or near those wavelengths.", "Sunlight (AM1.5G) offers 21.6 mA/cm² above the band gap of 1.73 eV, of which a film 500 nm thick on a mirror, with no reflection at its front, absorbs 7.0 by direct transitions. With only the radiative loss of a perfect absorber with that gap, a film's efficiency would be 9.1%.", "A weaker band lies below the main absorption, and the onset at 1 per μm may be either's.", "The remaining notes are on the crystal's structure and ground state.", "The crystal's relaxation began in space group C2/c with 18 atoms in the primitive cell, and didn't keep that symmetry."]}, "run_times": {"this_property": ["HSE06 single point with band energies (36 atoms, 4 k-points, bands at 6 k-points, spin-polarised): 2.1 min on 32 vCPUs (Intel Xeon).", "r²SCAN+U+rVV10 single point with independent-particle optics (36 atoms, 40 k-points, 20-point k-mesh for the optics, 406 bands, k·p interpolation between the k-points, spin-polarised): 3.4 min on 16 vCPUs (AMD EPYC).", "r²SCAN+U+rVV10 single point with independent-particle optics (36 atoms, 40 k-points, 1 k-point for the optics, 98 empty bands, spin-polarised): 15 min on 16 vCPUs (Intel Xeon).", "Together these used 5.9 vCPU-hours."]}}